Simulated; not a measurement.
{"formula": "LaFe4Sb12", "space_group": "Im-3", "property": "relaxed structure and ground state", "method": {"name": "LAK", "program": "VASP 6.6.1", "in_general": "The crystal is relaxed with density functional theory in VASP, a plane-wave PAW code, using LAK, a meta-GGA functional, with spin. DFT starts from a learned potential's guess (PET-MAD or PET-OMat) where that lies near the starting structure, and from the starting structure too where the guess goes far. A few collinear magnetic orders are tried wherever a moment survives, and the relaxation keeps the starting symmetry unless such an order lowers it. All this is at 0 K, for perfectly ordered crystals, without zero-point energy, spin–orbit coupling, a Hubbard U or long-range dispersion forces. VASP gives the energies, forces and stresses, and our own optimiser moves the atoms and the cell, with the stress corrected for the finite cutoff."}, "structure": {"cell": {"a": 9.514}, "sites": [["La", "2a", 0, 0, 0], ["Fe", "8c", 0.25, 0.25, 0.25], ["Sb", "24g", 0, 0.1581, 0.3362]], "relaxed_in": "LAK", "starting_structure": "a calculated one from the Materials Project", "before_relaxation": {"space_group": "Im-3", "cell": {"a": 9.139}, "sites": [["La", "2a", 0, 0, 0], ["Fe", "8c", 0.25, 0.25, 0.25], ["Sb", "24g", 0, 0.1626, 0.3357]]}}, "values": {"volume_Å3_per_atom": 25.32, "density_g_per_cm3": 7.03, "formation_energy_eV_per_atom": 0.043, "band_gap_eV": 0.0, "magnetic_order": "antiferromagnetic", "net_spin_moment_μB_per_formula_unit": 0.0, "largest_atomic_spin_moment_μB": 2.53}, "notes_on_the_results": {"notes": ["Relaxed LaFe₄Sb₁₂: space group Im-3, 17 atoms in the primitive cell, 25.32 Å³ per atom, 7.03 g/cm³", "Neighbours: La has 12 Sb at 3.53 Å [distorted icosahedron]. Fe has 6 Sb at 2.66 Å [octahedron, angles 85 to 95°]. Sb has 2 Fe at 2.66 Å (126° apart), 2 Sb at 3.01 and 3.12 Å and 1 La at 3.53 Å.", "Formation energy: 0.043 eV per atom, from double hcp La (space group P6_3/mmc, antiferromagnetic in LAK, unlike the real metal), ferromagnetic bcc Fe (space group Im-3m) and rhombohedral Sb (space group R-3m).", "Magnetism: antiferromagnetic, with no net moment. Spins are opposed in all of the Fe–Fe pairs at 4.76 Å and in none at 6.73 Å. The spins form alternating (111) layers, 2.7 Å apart. The moments within atomic spheres, whose radii are about 0.4 of each atom's shortest bond and so grow with it, are Fe ±2.53 μB.", "This is the lowest state found from 12 collinear starts (two more did not converge). On one structure close to the final one, rougher runs with fewer k-points give the states these energies in meV per Fe, by the share of Fe–Fe pairs that are opposed: 2/3 at 4.76 Å, −67; 1/3 at 4.76 Å, −64; parallel, 0. The order that ends lowest has all at 4.76 Å opposed. With each relaxed and with the full k-points, this state lies 105 meV per Fe below parallel spins. The order that is lowest in the list ends 38 meV per Fe above this one.", "Band gap (LAK): none, so it is a metal. The density of states at the Fermi level, averaged over about 0.1 eV, is 0.59 per eV per atom."]}, "run_times": {"this_calculation": ["VASP, LAK single point, 4 runs (17 atoms, light settings): from 12 min (3×3×3 k-mesh, spin-polarised) to 39 min (4×4×4 k-mesh, spin-polarised) on 4 vCPUs, summing to 1.7 h.", "VASP, LAK single point, 15 runs (spin-polarised): from 21 min (17 atoms, 4×4×4 k-mesh, light settings) to 3.0 h (34 atoms, 54 k-points) on 16 vCPUs, summing to 18 h.", "The learned potential PET-OMat, finite-difference Hessian to precondition DFT's relaxation, 6 runs: from 9 s (34 atoms) to 14 s (17 atoms) on 4 vCPUs (AMD EPYC), summing to 61 s.", "VASP, LAK relaxation, 3 runs (17 atoms, spin-polarised): from 87 min (4×4×4 k-mesh, 5 steps) to 92 min (4×4×4 k-mesh, 4 steps) on 16 vCPUs, summing to 4.5 h.", "VASP, LAK relaxation, 3 runs (spin-polarised): from 2.6 h (17 atoms, 4×4×4 k-mesh, 5 steps) to 3.3 h (34 atoms, 32 k-points, 5 steps) on 32 vCPUs, summing to 9.0 h.", "VASP, LAK single point, unfinished, 2 runs (34 atoms, 32 k-points, spin-polarised, light settings): 6.0 h each on 16 vCPUs (AMD EPYC).", "VASP, LAK single point with band energies (34 atoms, 54 k-points, bands at 15 k-points, spin-polarised): 3.9 h on 32 vCPUs (Intel Xeon).", "Together these used 966 vCPU-hours."]}}